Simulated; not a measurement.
{"formula": "AgMg2AlSe4", "space_group": "I-42m", "property": "barrier to an ion's migration", "of": {"ion": "Ag", "charge": 1, "mechanism": "interstitial", "path": "the easiest"}, "method": {"name": "r²SCAN+rVV10 in a supercell, on paths from nudged elastic bands in the learned potential PET-MAD", "program": "The DFT code, with UPET 0.3.1 and ASE 3.30 for the paths", "known_error": "For insulators' own interstitials we have compared only four barriers with measurements, and plain r²SCAN was 0.2 to 0.4 eV too low for F in three fluorites, and 0.06 for Ag in AgBr."}, "notes": ["The barrier is the least energy, above the lowest form of one isolated interstitial, at which the hops that were found join into an endless path. The energy to make the interstitial, its binding to other defects, and zero-point motion are left out.", "The supercell has 64 atoms and repeats every 11.9 Å, with the crystal's lattice held. The interstitial is made by adding Ag⁺, against a uniform background charge, so no polaron goes with it.", "The potential's own figures, the hops' lengths, the neighbours at the saddle and the size corrections come from structures that the learned potential PET-MAD relaxed and DFT didn't. The potential was trained on r²SCAN, and has no notion of charge.", "Each energy has its own size correction, for the strain between the defect and its periodic copies, which the potential finds in a cell of 320 atoms.", "The search follows a limited number of forms and hops, and can miss a lower path.", "Fixed settings of the search for hops, unless a run says otherwise: BFGS relaxes the defect's forms to 0.015 eV/Å or for 150 steps, whichever comes first. Each hop is first relaxed halfway along, in up to 5 of the roomiest ways past the atoms in between. Only hops that may bear on a barrier, and a few more, get a band, by one of those ways. Another way gets one only if its middle lies below that band's top, so a lower way can be missed. A band starts with 5 to 9 images between its ends, and has springs of 1 eV/Å² and the improved tangent. FIRE moves it to 0.3 eV/Å or for 25 steps, and then, with its top image climbing and looser limits for the others, to 0.04 eV/Å or for 80 steps. A band that passes a resting place is split there. A top image that hasn't settled is then moved on its own, by BFGS. A hop is given up if its ends relax to other places, if over 0.12 eV/Å is left on its top image, or if an atom jumps over 2.2 Å between images. In a larger cell BFGS relaxes each form and saddle to 0.01 eV/Å or for 110 steps, with a saddle kept from moving along its unstable mode, or along its band if none is found. It counts as lost there if its fastest atom's distance to one of its 4 nearest neighbours changes by over 0.3 Å. Any band still running 120 minutes into the search is stopped, and so is any relaxation at 180 minutes.", "Fixed settings of the denser bands in PET-MAD: up to 12 hops that still have no saddle, and may decide the easiest path or the barrier that was asked for, get such bands from two starts, and keep the lower. Those have 7 to 35 images between their ends, whatever number the run has set, and springs of 5 eV/Å². FIRE moves them whole for up to 250 steps, and only then do their top images climb, by BFGS. They are given up 220 minutes into the search, and in this potential the search's other two limits on time are 180 minutes longer than usual.", "Fixed settings of DFT's correction of a hop: it takes up to 10 quasi-Newton steps, which start from the potential's force constants and move no atom over 0.2 Å. They end once the next is predicted to change the energy by under 0.02 eV, or 0.06 after the last that is allowed, and that change is added. A saddle whose first forces reach 0.15 eV/Å (rms) is also tested by a step off it, if any step is left.", "The remaining notes are on the crystal's structure and ground state.", "r²SCAN+rVV10 puts Cu's and Ag's filled d levels too high, so such a compound's gap is typically 0.6 to 1.1 eV too narrow, and can close."], "values": {"barrier_eV": 0.13, "path_crosses_the_crystal": "in the ab plane", "hops_calculated_in_DFT": [{"between": "form B and form D", "atoms_move_by_Å": [1.57, 1.34], "saddle_above_the_lowest_form_eV": 0.13}, {"between": "form B and form D", "atoms_move_by_Å": [3.28, 1.34], "saddle_above_the_lowest_form_eV": 0.13}, {"between": "form B and form C", "atoms_move_by_Å": [2.97, 2.27], "saddle_above_the_lowest_form_eV": 0.15}, {"between": "form A and form B", "atoms_move_by_Å": [2.97, 2.54], "saddle_above_the_lowest_form_eV": 0.15}], "energy_above_the_lowest_form_eV": {"form A": 0.0, "form B": 0.05, "form C": 0.08, "form D": 0.1}, "neighbours_of_the_ion_that_moves_farthest": {"at_the_limiting_saddle": "2 Se at 2.46 Å and 2 Mg at 3.13 Å", "nearest_other_atom_there": "Ag at 2.72 Å", "nearest_Se_there_had_they_not_moved": "2.14 Å"}, "size_correction_in_the_barrier_eV": -0.03, "by_the_learned_potential_alone": {"barrier_eV": 0.15, "energies_along_the_limiting_hop_without_size_correction_eV": [0.06, 0.1, 0.12, 0.19, 0.19, 0.17, 0.15], "limiting_hop_bows_by_Å": 0.0}}, "structure": {"cell": {"a": 5.972, "c": 11.287}, "sites": [["Ag", "2a", 0, 0, 0], ["Mg", "4d", 0, 0.5, 0.25], ["Al", "2b", 0, 0, 0.5], ["Se", "8i", 0.2305, 0.2305, 0.3775]], "relaxed_in": "r²SCAN+rVV10", "starting_structure": "a calculated one from the Alexandria database"}, "ground_state": {"method": "r²SCAN+rVV10", "program": "dft", "energy_above_hull_meV_per_atom": 10, "magnetic_order": "none"}, "notes_on_the_results": {"notes": ["As the potential relaxes it, without DFT, the interstitial can rest in several forms. Form A is at (0.50, 0.50, 0.28), with 4 Se at 2.65 to 2.69 Å, 4 Mg at 3.09 Å, 1 Al at 3.18 Å and 1 Ag at 2.75 Å. Form B, which is 0.04 eV higher, is at (0.00, 0.50, 0.00), with 4 Se at 2.65 Å, 2 Mg at 3.00 Å, 2 Al at 3.11 Å and 2 Ag at 2.91 Å. Form C, which is 0.12 eV higher, is at (0.29, 0.29, 0.63), with 2 Mg at 2.77 Å, 6 Se at 2.80 to 3.14 Å, 1 Al at 2.91 Å and 1 Ag at 2.66 Å. Form D, which is 0.11 eV higher, is a pair of Ag atoms 2.74 Å apart, in place of one on a site of Ag.", "For the lowest interstitial, the limiting saddle, the other forms and 2 of the other saddles, DFT's energy is that of a structure which the potential relaxed and DFT didn't, since DFT's forces on it were already small. The path that was followed crosses the crystal along a, or along a like direction in a separate row. With other hops, which only the potential followed here and puts no higher than the limiting one, a path crosses the crystal in the ab plane.", "On the potential's interstitial and saddle, r²SCAN+rVV10 found forces of 0.03 eV/Å (rms), for which the change from relaxing, under 0.02 eV, was only estimated.", "Of 22 candidate hops, the potential has a finished band for 14. The search dropped 8 of the 22 beforehand, for lying over about 5 eV halfway or for sliding to another resting place. With no correction for the cell's size, it has the limiting hop's top at 0.19 eV. The lowest hops that this calculation left to the potential are one from form C to form C, in which 2 atoms move together, by 2.27 and 2.27 Å, with its top at 0.17 eV; one from form A to form C, in which 2 atoms move together, by 2.54 and 2.27 Å, at 0.20 eV; one from form A to form C, of 2.08 Å along ⟨221⟩, at 0.20 eV.", "Joining hops into one network in all three directions takes 0.62 eV, by a calculation that rests partly on structures which only the potential relaxed.", "In the supercell the potential has 0.19 eV for the saddle that limits its own easiest path, and on the same structures, with no atom moved, a second potential, PET-OMat, has 0.24 eV."]}, "run_times": {"this_property": ["The learned potential PET-MAD, relaxations and nudged elastic bands for an interstitial's hops, then single points of the smaller cell in PET-OMat (65 atoms, at least 14 paths, minima and saddles relaxed again with 321 atoms): 24 min on 16 vCPUs (AMD EPYC).", "The learned potential PET-MAD, finite-difference Hessian to precondition DFT's steps, 8 runs (65 atoms): 48 to 69 s each on 4 vCPUs (AMD EPYC), summing to 7.8 min.", "r²SCAN+rVV10 single point, 9 runs (65 atoms, 1 k-point, charged cell): 37 to 45 s each on 4 vCPUs (AMD EPYC), summing to 6.1 min.", "Together these used 7.3 vCPU-hours."]}}